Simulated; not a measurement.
{"formula": "SnSiF6", "space_group": "Fm-3m", "property": "refractive index and optical absorption", "method": {"name": "r²SCAN by independent particles, moved to HSE06's gap, without excitons, local fields, phonons or spin–orbit coupling", "program": "dft", "known_error": "In our tests on 54 crystals with direct gaps over 1.2 eV, it missed the refractive index measured below the gap by 3% on average, while Abbe numbers were about a quarter too high, and absorption near the edge was often only half the measured."}, "notes": ["The onsets rest on HSE06's gap, which is too narrow in such halides, and leave out excitons, which lower a real edge and so take back part of that error. In our tests on five, that gap lay from 1.5 eV under the measured edge of absorption to 0.3 above it.", "The remaining notes are on the crystal's structure and ground state.", "The gap of a halide in r²SCAN is typically 25 to 35% too narrow, by our tests."], "caution": "Some of these results are doubtful; see the notes after them.", "structure": {"cell": {"a": 8.188}, "sites": [["Sn", "4a", 0, 0, 0], ["Si", "4b", 0.5, 0.5, 0.5], ["F", "24e", 0.293, 0, 0]], "relaxed_in": "r²SCAN", "starting_structure": "a calculated one from the Alexandria database"}, "values": {"refractive_index_at_long_wavelengths": 1.48, "electronic_permittivity": 2.18, "refractive_index_at_589_nm": 1.49, "abbe_number": 38, "onset_of_direct_absorption_at_1_per_μm_eV": 6.4, "onset_above_band_gap_eV": 0.28, "onset_of_direct_absorption_at_10_per_μm_eV": 6.44, "direct_absorption_at_589_nm_per_μm": 0, "efficiency_of_an_ideal_solar_cell_0.5_μm_thick_by_direct_absorption_percent": 0.0}, "ground_state": {"method": "r²SCAN", "program": "dft", "energy_above_hull_meV_per_atom": 58, "magnetic_order": "none"}, "notes_on_the_results": {"notes": ["Every transition is moved up by 0.83 eV, which makes the least direct gap 6.40 eV, as in HSE06. The band gap in HSE06 is 6.12 eV, and without phonons nothing is absorbed between the two.", "The transition across r²SCAN's least direct gap, at L, is allowed: its Kane energy 2|p|²/m is 2.73 eV, as a mean over polarisations.", "Up to 13 eV, the mean ε₂, smoothed by 0.1 eV, has 5 peaks, of which the lowest in energy and the most prominent are 3.0 at 6.8 eV, 3.6 at 7.5 eV, 1.7 at 9.2 eV and 1.6 at 11.5 eV.", "Spin–orbit coupling, which is left out, narrows the least direct gap by 0.06 eV, and may move the onsets by as much.", "The remaining notes are on the crystal's structure and ground state.", "The crystal lies 58 meV per atom above another structure of this formula, one built by analogy with a form of SnGeF₆, in space group C2/c."]}, "run_times": {"this_property": ["HSE06 single point (8 atoms, 4×4×4 k-mesh): 6 s on 16 vCPUs (AMD EPYC).", "r²SCAN single point with independent-particle optics (8 atoms, 5×5×5 k-mesh, 61 bands, k·p interpolation between the k-points): 13 s on 4 vCPUs (AMD EPYC).", "r²SCAN single point with independent-particle optics (8 atoms, 5×5×5 k-mesh, 1 k-point for the optics, 19 empty bands): 5 s on 4 vCPUs (AMD EPYC).", "Together these used 2.8 vCPU-minutes."]}}